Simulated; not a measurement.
{"material": "ScPd₃ on AlGaN₂(0001)", "family": "contacts to nitride semiconductors", "design": {"semiconductor": "AlGaN2", "face": "(0001)", "contact": "ScPd3"}, "name": "ScPd₃ on AlGaN₂(0001)", "semiconductor": "AlGaN2", "semiconductor_face": "(0001)", "contact": "ScPd3", "contact_structure": "relaxed from COD 1523568", "contact_space_group": "Pm-3m", "spin": "none, so any magnetic order is left out", "terminating_element": null, "segregated_element": null, "method": "Periodic cells of alternating semiconductor and contact, each with two interfaces and its own orientation of the contact, which takes the strain. The learned potential PET-MAD chose each cell's endings and arrangement. Our DFT code then relaxed all but the semiconductor's middle in r²SCAN (PAW, 480 eV). A barrier joins r²SCAN's Fermi level to the bulk's HSE06 band edges through the electrostatic potential in that middle, with spin–orbit coupling in the valence edge. It is the named face's, and the interface energy is the mean of that face's and the opposite one's. The interface energy is against the bulk semiconductor and the strained contact, whose strain energy is the learned potential's, at the chemical potentials given, which are in the middle of any range that is left free, and against the pure element for any added atoms. That with no reservoir has each cell at the potentials that favour it least, of those that the two crystals allow with the difference between the two mixed elements held as given. A relaxation has settled once its forces are under 0.12 eV/Å and the next step promises under 0.03 eV, or once they are under 0.35 eV/Å and two steps have gained under 0.03 eV.", "check_against_measurements": {"summary": "This method failed its comparison with measurements on such contacts. Against published electron barriers of 13 contacts on GaN and AlN, it was 1.16 eV off (root mean square), though studies of n-type and p-type layers differ by more than that among themselves. Within one study, the difference between two contacts was 1.00 eV off, which is worse than the 0.42 eV of predicting none. AlGaN₂, BN, most compounds and interface energies are unchecked. That comparison came before the search was made to favour stoichiometric faces, and a rerun of most of its cases was still worse than predicting none. The calculated gaps of GaN and AlN are 3.15 and 5.61 eV, against a measured 3.43 (Liu et al., MRS Proceedings) and 6.02 (Physical Review B 82, 075208, 2010). So these values are this method's, and aren't known to be a real contact's.", "properties": {}}, "notes": ["with one cell, the barrier is that of the arrangement found, and another search could give a different one", "across this face the ordered alloy is a stack of pure planes, and each face is tried with only three of its four endings, so which parent compound's layer the contact meets, and a surplus of up to a plane, needn't be a preference", "on this polar face the barrier is rough, as the potential's slope in the semiconductor's middle is followed in a straight line to the face", "every interface is clean and at 0 K; the search lets the outer 3 to 4 Å of each crystal mix, which for a reactive metal can take up most or all of the contact, as that may be only 11 Å thick", "the search is short and can miss the lowest arrangement, and the barriers have no image lowering or band bending", "the k-mesh is shifted to leave out the zone's centre, so states at a band's very edge aren't sampled; a negative barrier means that the Fermi level lies in the band, and its size is rough", "VASP supplied the band edges' small steps from the k-mesh to the true extrema, and the spin–orbit shift", "the two mixed elements' chemical potentials differ as the energies of formation of AlN and GaN do, or as nearly as the contact allows", "in choosing the cells, any more or less N than a stoichiometric face has was priced at whichever end of the semiconductor's range of chemical potentials favours it least", "AlGaN₂ is an ordered crystal, which stands for the alloy with equal parts", "the search could add or remove outer atoms, so the element that meets the contact needn't be the one that usually ends this face"], "electron_barrier_eV": 2.06, "hole_barrier_eV": 2.12, "hse06_band_gap_eV": 4.18, "interface_energy_J_per_m2": 1.28, "interface_energy_with_no_reservoir_J_per_m2": 1.83, "values_are": "means over the cells", "cells_without_a_result": 0, "barrier_standard_error_eV": 0.27, "barrier_standard_error_is": "from the 0.27 eV by which such a contact's cells usually scatter", "chemical_potentials_against_the_elements_eV": {"Al": -2.6, "Ga": -0.65, "N": -0.65, "Sc": -1.77, "Pd": -0.59}, "cells": [{"contact_face": "(111)", "contact_strains_percent": [-3.0, -3.0], "area_angstrom2": 25.7, "formula": "Al12Ga15N27Pd18Sc7", "electron_barrier_eV": 2.06, "hole_barrier_eV": 2.12, "interface_energy_J_per_m2": 1.28, "rough_electron_barrier_at_the_opposite_face_eV": 1.92, "k_mesh": [6, 6, 1], "largest_force_eV_per_angstrom": 0.079, "relaxation_settled": true, "thickest_mixed_layer_angstrom": 0.0, "contact_atoms": 25, "contact_atoms_over_3.6_angstrom_from_the_semiconductors": 20, "structure_from_the_learned_potential": {"lattice_angstrom": [[0.0, 5.448, 0.0], [-4.718, -2.724, 0.0], [-1.57, -0.892, 38.792]], "species": ["Sc", "Pd", "Pd", "Pd", "Pd", "Pd", "Pd", "Sc", "Sc", "N", "N", "N", "Ga", "Ga", "Ga", "N", "N", "N", "Al", "Al", "Al", "N", "N", "N", "Ga", "Ga", "Ga", "N", "N", "N", "Al", "Al", "Al", "N", "N", "N", "Ga", "Ga", "Ga", "N", "N", "N", "Al", "Al", "Al", "N", "N", "N", "Ga", "Ga", "Ga", "Al", "N", "N", "N", "Al", "Al", "N", "N", "Ga", "Ga", "Ga", "N", "Sc", "Pd", "Pd", "Pd", "Pd", "Pd", "Pd", "Sc", "Sc", "Pd", "Pd", "Pd", "Sc", "Pd", "Pd", "Pd"], "cartesian_positions_angstrom": [[-0.002, 3.615, -16.424], [-0.018, 0.892, -16.416], [-2.357, -0.456, -16.419], [-2.355, 2.243, -16.417], [-3.921, 2.264, -14.115], [-3.932, -0.481, -14.115], [-1.586, 3.625, -14.117], [-1.568, 0.898, -13.768], [-0.001, 3.631, -11.796], [-3.208, 0.045, -10.558], [-0.013, 5.37, -10.56], [-1.503, 2.751, -10.558], [-4.715, -1.006, -9.846], [-3.066, 1.867, -9.847], [-1.659, -0.866, -9.846], [0.002, 1.8, -7.893], [-1.586, -0.903, -7.893], [-3.133, 1.824, -7.893], [-1.566, 2.727, -7.314], [-3.152, 0.003, -7.314], [-0.0, 5.44, -7.314], [-3.149, 0.002, -5.429], [-0.001, -0.003, -5.429], [-1.571, 2.726, -5.429], [-4.719, -0.909, -4.756], [-1.575, 4.541, -4.756], [-3.145, 1.817, -4.756], [-4.718, -0.908, -2.798], [-1.573, 4.54, -2.798], [-3.145, 1.816, -2.798], [-3.145, 0.0, -2.226], [0.0, 0.0, -2.226], [-1.573, 2.724, -2.226], [-3.145, 0.0, -0.334], [0.0, 0.0, -0.334], [-1.573, 2.724, -0.334], [-4.718, -0.908, 0.334], [-1.573, 4.54, 0.334], [-3.145, 1.816, 0.334], [-4.718, -0.908, 2.3], [-1.573, 4.54, 2.3], [-3.145, 1.816, 2.3], [-3.145, 0.0, 2.872], [0.0, 0.0, 2.872], [-1.573, 2.724, 2.872], [-3.146, 0.002, 4.773], [-0.001, 0.001, 4.762], [-1.573, 2.724, 4.777], [-4.716, -0.914, 5.426], [-1.568, 4.546, 5.426], [-3.153, 1.819, 5.426], [0.0, 0.001, 8.002], [0.004, 1.803, 7.398], [-3.159, 1.821, 7.399], [-1.562, -0.897, 7.398], [-1.572, 2.725, 7.92], [-3.145, 0.001, 7.942], [-1.574, 2.726, 9.792], [-3.146, 0.001, 9.836], [-1.617, 4.496, 10.541], [-0.018, 1.879, 10.54], [-3.086, 1.803, 10.54], [-0.002, 5.449, 9.983], [-0.0, 5.453, 13.042], [-2.369, 1.353, 12.939], [0.017, 2.73, 12.941], [-2.368, 4.106, 12.942], [-1.572, 0.013, 15.329], [-3.938, 1.364, 15.327], [-3.926, -1.36, 15.328], [-1.57, 2.727, 15.312], [-3.144, 0.002, 17.699], [-0.787, 4.089, 17.674], [-0.787, 1.366, 17.675], [-3.144, 2.729, 17.675], [0.002, 5.45, 20.042], [-2.36, 1.366, 20.019], [-2.358, 4.09, 20.019], [0.0, 2.727, 20.019]]}, "structure_relaxed_in_r2scan": {"lattice_angstrom": [[0.0, 5.448, 0.0], [-4.718, -2.724, 0.0], [-1.574, -0.911, 38.878]], "species": ["Sc", "Pd", "Pd", "Pd", "Pd", "Pd", "Pd", "Sc", "Sc", "N", "N", "N", "Ga", "Ga", "Ga", "N", "N", "N", "Al", "Al", "Al", "N", "N", "N", "Ga", "Ga", "Ga", "N", "N", "N", "Al", "Al", "Al", "N", "N", "N", "Ga", "Ga", "Ga", "N", "N", "N", "Al", "Al", "Al", "N", "N", "N", "Ga", "Ga", "Ga", "Al", "N", "N", "N", "Al", "Al", "N", "N", "Ga", "Ga", "Ga", "N", "Sc", "Pd", "Pd", "Pd", "Pd", "Pd", "Pd", "Sc", "Sc", "Pd", "Pd", "Pd", "Sc", "Pd", "Pd", "Pd"], "cartesian_positions_angstrom": [[0.001, 3.624, -16.464], [-0.002, 0.903, -16.512], [-2.356, -0.461, -16.51], [-2.358, 2.259, -16.514], [-3.926, 2.27, -14.166], [-3.928, -0.462, -14.165], [-1.574, 3.626, -14.167], [-1.572, 0.902, -14.196], [-0.0, 3.631, -11.799], [-3.214, 0.043, -10.54], [-0.004, 5.366, -10.54], [-1.501, 2.76, -10.54], [-4.716, -1.007, -9.843], [-3.062, 1.866, -9.843], [-1.659, -0.862, -9.843], [0.0, 1.801, -7.884], [-1.586, -0.902, -7.884], [-3.133, 1.823, -7.884], [-1.567, 2.727, -7.313], [-3.151, 0.003, -7.313], [-0.0, 5.441, -7.313], [-3.148, 0.002, -5.422], [-0.0, -0.004, -5.422], [-1.57, 2.725, -5.422], [-4.718, -0.91, -4.758], [-1.574, 4.54, -4.758], [-3.144, 1.817, -4.758], [-4.718, -0.908, -2.798], [-1.573, 4.54, -2.798], [-3.145, 1.816, -2.798], [-3.145, 0.0, -2.226], [0.0, 0.0, -2.226], [-1.573, 2.724, -2.226], [-3.145, 0.0, -0.334], [0.0, 0.0, -0.334], [-1.573, 2.724, -0.334], [-4.718, -0.908, 0.334], [-1.573, 4.54, 0.334], [-3.145, 1.816, 0.334], [-4.718, -0.908, 2.3], [-1.573, 4.54, 2.3], [-3.145, 1.816, 2.3], [-3.145, 0.0, 2.872], [0.0, 0.0, 2.872], [-1.573, 2.724, 2.872], [-3.146, 0.0, 4.768], [-0.0, 0.001, 4.758], [-1.573, 2.725, 4.772], [-4.716, -0.915, 5.428], [-1.567, 4.546, 5.428], [-3.153, 1.818, 5.428], [-0.0, 0.001, 8.01], [0.003, 1.803, 7.391], [-3.16, 1.821, 7.391], [-1.563, -0.896, 7.391], [-1.574, 2.725, 7.929], [-3.146, 0.001, 7.949], [-1.574, 2.726, 9.791], [-3.147, 0.002, 9.832], [-1.617, 4.499, 10.56], [-0.019, 1.877, 10.56], [-3.088, 1.802, 10.562], [-0.001, 5.45, 9.968], [0.006, 5.446, 13.083], [-2.363, 1.355, 12.937], [0.021, 2.719, 12.939], [-2.353, 4.098, 12.94], [-1.566, 0.011, 15.321], [-3.933, 1.357, 15.325], [-3.915, -1.368, 15.322], [-1.563, 2.725, 15.302], [-3.141, -0.005, 17.706], [-0.785, 4.083, 17.669], [-0.781, 1.362, 17.664], [-3.139, 2.719, 17.668], [0.004, 5.444, 19.988], [-2.357, 1.356, 20.024], [-2.352, 4.077, 20.032], [-0.0, 2.715, 20.029]]}}], "notes_on_the_results": {"notes": ["the search could add or remove atoms at the chemical potentials given, as if from a reservoir, and the interface energy includes what that gained; had the two crystals been their only source, with pure elements left over or the alloy's proportions shifted, the same cells would give 1.83 J/m², or less if those elements reacted in turn"]}, "run_times": ["structure search with the learned potential PET-MAD, 2 runs (79 to 129 atoms): 409 to 694 s each on 16 vCPUs (AMD EPYC).", "r²SCAN relaxation in our DFT code (79 atoms): 387 s on 16 vCPUs (Intel Xeon).", "r²SCAN single point in our DFT code (79 atoms): 257 s on 16 vCPUs (Intel Xeon)."]}